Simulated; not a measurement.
{"formula": "SrLaRu2Si2", "space_group": "P4mm", "property": "Mössbauer parameters", "of": {"nucleus": "99Ru"}, "method": {"name": "r²SCAN", "program": "dft", "known_error": "In our tests its isomer shifts missed 11 measured ones by 0.06 mm/s on average, of a range of 1.9."}, "notes": ["The parameters are for atoms at rest. Velocities are for the γ ray of 89.4 keV. The coupling is eQVzz, for the excited level's tabulated quadrupole moment Q of +231 mb (Stone, IAEA, INDC(NDS)-0833, 2021).", "The isomer shift is against Ru metal, from the density at the nucleus by a straight line that is fitted to the measured shifts of 11 sites. Four of those are complex ions, which we calculated in salts of our own choice. We haven't compared this nucleus's calculated couplings with measured ones."], "structure": {"cell": {"a": 4.264, "c": 7.435}, "sites": [["Sr", "1a", 0, 0, 0], ["La", "1b", 0.5, 0.5, 0.3805], ["Ru", "2c", 0.5, 0, 0.6746], ["Si", "1a", 0, 0, 0.5237], ["Si", "1b", 0.5, 0.5, 0.8266]], "relaxed_in": "r²SCAN", "starting_structure": "a calculated one from the Open Quantum Materials Database"}, "values": {"sites": {"Ru": {"isomer_shift_mm_per_s": -0.28, "quadrupole_coupling_mm_per_s": 0.53, "Vzz_1e21_V_per_m2": 6.91, "asymmetry": 0.21, "Vzz_axis": "along c"}}}, "ground_state": {"method": "r²SCAN", "program": "dft", "energy_above_hull_meV_per_atom": 54, "magnetic_order": "none"}, "notes_on_the_results": {"notes": ["By Löwdin's projections, Ru's d orbitals hold 7.52 electrons, and dxy + dx²−y² − (dxz + dyz)/2 − dz² is −0.24, with z along the axis of Vzz. These counts move charge from anions to cations, so they compare only between sites with like neighbours, and to about 0.03 electron. A positive imbalance makes Vzz more positive, but uneven p orbitals, which aren't counted, often outweigh it."]}, "run_times": {"this_property": ["r²SCAN single point with electric field gradients (6 atoms, 3,072 k-points): 17 s on 16 vCPUs (AMD EPYC).", "r²SCAN single point with electric field gradients (6 atoms, 1,440 k-points): 26 s on 4 vCPUs (AMD EPYC).", "r²SCAN single point (6 atoms, 640 k-points): 26 s on 4 vCPUs (AMD EPYC).", "Together these used 8.0 vCPU-minutes."]}}